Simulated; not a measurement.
{"what": "Modifying a surface, as before an etch: added H, on bare Cu(100)", "coverage": "1 H atom in the cell, which is 1.0 per nm², or 1/16 for each (1×1) cell of the unreconstructed face", "series": "The coverage changes, through 1, 4, 8, 12, 16 and 24 in the cell.", "method": "Plane-wave PAW DFT in our DFT code, with a smooth cutoff centred on 570 eV, a Γ-centred 3×3 mesh, a dipole correction, and Gaussian smearing of 0.2 eV, extrapolated to zero. Slabs and gases were relaxed in r²SCAN+rVV10. RPBE and rev-vdW-DF2 are single points on the r²SCAN+rVV10 structures and lattice, and of those only rev-vdW-DF2 has dispersion. The cell keeps the untreated lattice, so a modified layer can be strained. Energies have no zero-point, thermal or spin–orbit terms, and none is a barrier. Each slab's energy had a search for lower electronic states, spin-polarised ones included. Each gas is the lowest of a few shapes, in each functional's own lowest spin, which needn't be the measured ground state.", "starting_surface": "Cu₈₀, over 101.4 Å². The slab was cut from the bulk crystal, with 5 atomic layers. The lowest 2 are held at the bulk's places.", "search": "Basin hopping with short anneals, on the learned potentials PET-MAD-XS and PET-MAD-S (1.6), which have no spin, tried 6,341 structures, with the added atoms on the surface, in its bonds and beneath it. The lowest structures with other added elements were also tried here, first on a learned potential. The surface's own atoms could move, but none was added or lost. A structure didn't count if a molecule had come off (but for a hydride that hydrogen bonds hold), if two like added atoms had bonded, if one lay among the held atoms, or if it stood over 6 Å above the starting top. DFT calculated 7 of them and relaxed 3, with PET-MAD-S choosing the optimiser's steps. DFT ranked them without spin, apart from the few that had a search for lower states. The lowest in this cell needn't be the real surface's form, nor one that it can reach.", "known_errors": "This kind's check against measurements passed for structures, and missed for energies and levels. In r²SCAN+rVV10, 25 bond lengths of adatoms on metals, Si and Ge were off by a mean 1.3% (0.03 Å), and the commonest site was right in all 30 layers, though for I on Ni(100) the lowest structure was a rebuilt one, and not the measured overlayer. It overbound H, O, Cl and I on metals by a mean 12% of the bond to the free atom (0.41 eV in 14 cases, against a mark of 8%), and by 28% in the four with a halogen. On those 14, rev-vdW-DF2 erred by 12% and RPBE by 5%. They take the lowest calculated coverage, which can be below the measured one. In r²SCAN+rVV10, eight changes of a work function, ionisation energy or electron affinity were off by a mean 38% (0.51 eV, against a mark of 25%), and 11 of 12 measured signs were right. The largest error was 87% (2.6 eV), for O on diamond, where the search found a rebuilt layer that the real surface needn't have. Against nine measured enthalpies of reactions among main-group gases, the bare electronic energies were off by a mean 2% (0.16 eV) in r²SCAN+rVV10, 8% in RPBE, 5% in rev-vdW-DF2 and 2% in HSE06. Against four of tungsten's fluorides, which also lack spin–orbit coupling, r²SCAN+rVV10 overbound by a mean 7% (0.9 eV). Removal energies haven't been checked against measurements, and aren't etch rates. They can jump by several eV between coverages, with how well the hole heals. Of about 1,600 whose remaining atoms another calculation also reached, a fifth were over 10% lower with the rest in its lowest known form. RPBE's removal energies can be far below the others'. In one test each on Si, TiN and HfO₂, relaxing the slabs in RPBE at its own volume raised them by 1, 5 and 19% (up to 0.65 eV), which closed under a fifth of that difference. A second search, twice as hard and from another seed, ended over 0.05 eV a cell above or below the first in 3 of 78 plain overlayers, and in 33 of 76 rebuilt layers. Those 33 differed by a median 3% of the mean reaction energy (0.04 eV), and four by over 10%. On the same structures and one k-point, VASP differed from our DFT code by a mean 0.7% in both 173 reaction energies (0.01 eV) and 100 removal energies (0.03 eV).", "lowest_structure_in_r²SCAN+rVV10": "The added atoms lie on the surface, and break none of its back bonds.", "reaction_energies_eV (negative is downhill)": [{"reaction": "1/2 H₂(g) → H(surface)", "mean_from_the_starting_surface": {"r²SCAN+rVV10": -0.29, "rev-vdW-DF2": -0.1}, "methods_on_its_sign": "they disagree, though the two with dispersion agree"}, {"reaction": "H(g) → H(surface)", "mean_from_the_starting_surface": {"r²SCAN+rVV10": -2.62, "RPBE": -2.24, "rev-vdW-DF2": -2.53}, "methods_on_its_sign": "they agree"}], "taking_off_an_atom": {"about": "The energy to take one atom of the surface into the gas, alone or with ligands from within 5 Å. PET-MAD-S ranked up to 12 unlike atoms that have enough within that reach, mostly with only their own and the nearest others, and DFT relaxed what the easiest of those left behind. That had no further search, so each value is an upper bound on its reaction's energy in this cell. A lone atom was taken from a modified site. Bonds and moves are net changes, since a like atom can drop into the hole. Only these products were tried.", "from_this_surface": [{"leaves_as": "Cu(g)", "its_unpaired_electrons_in_r²SCAN+rVV10": 1, "energy_eV": {"r²SCAN+rVV10": 4.65, "RPBE": 3.35, "rev-vdW-DF2": 4.01}, "methods_on_the_sign": "they agree", "bonds_cut": {"Cu–Cu": 8, "Cu–H": 1}, "atoms_tried": 1, "largest_move_of_the_rest_Å": 0.24}, {"leaves_as": "CuH(g)", "its_unpaired_electrons_in_r²SCAN+rVV10": 0, "energy_eV": {"r²SCAN+rVV10": 4.37, "RPBE": 2.92, "rev-vdW-DF2": 3.6}, "methods_on_the_sign": "they agree", "bonds_cut": {"Cu–Cu": 8, "Cu–H": 4}, "its_ligands": "It had none of its 1 ligand, and took 1 from other atoms.", "atoms_tried": 2, "largest_move_of_the_rest_Å": 0.06}], "from_the_starting_surface": [{"leaves_as": "Cu(g)", "its_unpaired_electrons_in_r²SCAN+rVV10": 1, "energy_eV": {"r²SCAN+rVV10": 4.73, "RPBE": 3.5, "rev-vdW-DF2": 4.13}, "methods_on_the_sign": "they agree", "bonds_cut": {"Cu–Cu": 8}, "atoms_tried": 1, "largest_move_of_the_rest_Å": 0.03}]}, "the_modified_layer": {"about": "All in r²SCAN+rVV10, as means over each group. For the surface's own atoms, two numbers are the values before and after the modification. Bonds are judged by distance. A back bond joins two of the starting surface's atoms, other than H and terminal groups, and counts as broken once it's 25% longer or another atom has gone into it. ICOHP (more negative for a stronger covalent bond, and not a bond energy) and the bond order ICOBI come from our DFT code's own, still provisional projection, and compare only between bonds of the same elements. Bader's charges are left out where their basins are in doubt. Löwdin's depend on the projection, and show only trends.", "added_atoms": [{"atoms": "1 H, bonded to 4 Cu", "height_over_those_Å": 0.6, "Bader_charge_e": -0.3, "Löwdin_charge_e": -0.4, "H–Cu": {"length_Å": 1.861, "ICOHP_eV": -0.95, "ICOBI": 0.12}}], "lowest_and_highest_added_atom_over_the_starting_top_Å": [0.62, 0.62], "mean_distance_to_the_nearest_like_added_atom_Å": {"H": 10.07}, "the_surface's_atoms": [{"atoms": "4 Cu, bonded to 1 H of the added atoms", "rise_Å": 0.02, "Bader_charge_e": [-0.02, 0.06], "change_of_Löwdin_charge_e": 0.1, "back_bonds_an_atom": {"before": 8.0, "kept": 8.0}, "kept_back_bonds": {"to": "Cu", "length_Å": [2.499, 2.509], "ICOHP_eV": [-0.91, -0.84], "ICOBI": [0.129, 0.12]}}], "broken_back_bonds_in_the_cell": 0}, "levels_eV": {"work_function_before_and_after": {"r²SCAN+rVV10": [4.59, 4.59], "RPBE": [4.34, 4.34], "rev-vdW-DF2": [4.76, 4.76]}, "its_change": {"r²SCAN+rVV10": 0.0, "RPBE": 0.0, "rev-vdW-DF2": 0.0}}, "other_structures": {"others_that_r²SCAN+rVV10_relaxed_to_within_0.01_to_0.2_eV_a_cell": 1, "some_with_other_sites_or_bonds (which needn't be the next lowest)": [{"r²SCAN+rVV10_energy_above_this_one_eV_a_cell": 0.12, "added_atoms": "1 H bonded to 2 Cu. Broken bonds of the surface's own: 0."}, {"r²SCAN+rVV10_energy_above_this_one_eV_a_cell": 0.61, "added_atoms": "1 H bonded to 3 Cu. Broken bonds of the surface's own: 8. New ones: 8."}]}, "structure": {"about": "Relaxed in r²SCAN+rVV10, in Cartesian Å, and without its 32 deepest atoms.", "cell": [[10.07, 0.0, 0.0], [0.0, 10.07, 0.0], [0.0, 0.0, 27.0]], "added": ["H 7.56 5.03 9.71"], "others": ["Cu 8.80 3.79 9.11", "Cu 6.31 3.79 9.11", "Cu 8.80 6.28 9.11", "Cu 6.31 6.28 9.11", "Cu 1.26 8.81 9.08", "Cu 1.26 1.26 9.08", "Cu 3.78 8.81 9.08", "Cu 3.78 1.26 9.08", "Cu 6.30 8.81 9.08", "Cu 6.30 1.26 9.08", "Cu 8.81 8.81 9.08", "Cu 1.26 6.29 9.08", "Cu 1.26 3.78 9.08", "Cu 3.78 6.29 9.08", "Cu 8.81 1.26 9.08", "Cu 3.78 3.78 9.08", "Cu 10.06 2.53 7.37", "Cu 5.05 2.53 7.37", "Cu 10.06 7.54 7.37", "Cu 5.05 7.54 7.37", "Cu 2.52 10.07 7.36", "Cu 2.52 2.52 7.36", "Cu 5.03 10.07 7.36", "Cu 0.00 10.07 7.36", "Cu 2.52 7.55 7.36", "Cu 7.55 10.07 7.35", "Cu 2.52 5.03 7.35", "Cu 7.55 7.55 7.34", "Cu 7.55 2.52 7.34", "Cu 5.03 5.03 7.34", "Cu 0.00 5.03 7.34", "Cu 7.55 5.03 7.29", "Cu 3.78 1.26 5.57", "Cu 1.26 8.81 5.57", "Cu 1.26 1.26 5.57", "Cu 3.78 8.81 5.57", "Cu 3.77 3.77 5.56", "Cu 3.77 6.30 5.56", "Cu 6.29 8.81 5.56", "Cu 6.29 1.25 5.56", "Cu 8.81 8.81 5.56", "Cu 8.81 1.25 5.56", "Cu 1.26 3.77 5.56", "Cu 1.26 6.30 5.56", "Cu 8.82 3.77 5.56", "Cu 6.29 3.77 5.56", "Cu 8.82 6.30 5.56", "Cu 6.29 6.30 5.56"]}, "second_search": {"method": "A random sample of series was searched again, twice as hard and from another seed, with the same DFT. The rest of this record is the first search's.", "lowest_structure_in_r²SCAN+rVV10": "The added atoms lie on the surface, and break none of its back bonds.", "mean_energy_of 1/2 H₂(g) → H(surface), eV": {"r²SCAN+rVV10": -0.29, "RPBE": 0.05, "rev-vdW-DF2": -0.1}, "change_of_the_work_function_eV": {"r²SCAN+rVV10": 0.0, "RPBE": 0.0, "rev-vdW-DF2": 0.0}}, "run_times": ["r²SCAN+rVV10 relaxation of the starting surface in our DFT code, with other functionals' single points (80 atoms): 1,246 s on 16 vCPUs (AMD EPYC).", "r²SCAN+rVV10 relaxations of a gas in our DFT code, with other functionals' single points, 4 runs (1 to 2 atoms): 29 to 164 s each on 8 vCPUs (AMD EPYC).", "relaxations with the treatment undone, on the learned potential PET-MAD-S (1.6): 47 s on 32 vCPUs (AMD EPYC 9755).", "r²SCAN+rVV10 relaxations of the surfaces that products leave behind, in our DFT code, with other functionals' single points, 2 runs (79 to 80 atoms): 640 to 1,914 s each on 32 vCPUs (AMD EPYC, Intel Xeon).", "basin hopping on the learned potentials PET-MAD-XS and PET-MAD-S (1.6), 4 runs (81 atoms): 544 to 1,238 s each on 16 vCPUs (AMD EPYC, Intel Xeon).", "r²SCAN+rVV10 relaxations of a coverage's candidates in our DFT code, with other functionals' single points, 2 runs (81 atoms): 2,084 to 2,471 s each on 32 vCPUs (AMD EPYC).", "relaxations with a learned potential, and not DFT (81 atoms): 1 s on one shared H100."]}